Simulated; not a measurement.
{"formula": "C13H14O2S2", "space_group": "P-1", "property": "orbital make-up of the electronic states", "method": {"name": "r²SCAN+rVV10, with Löwdin's projections of the states", "program": "our DFT code", "known_error": "In our tests on 61 crystals, our DFT code and VASP agreed within 0.05 eV on a centre and 1 point on a share nine times in ten, but another choice of orbitals often changes a share by 10 to 60% of itself, and typically moves a centre by 0.1 eV, or by 0.3 for an early metal's d and 0.7 for a metal's p."}, "notes": ["Our DFT code projects the states on free atoms' orbitals, made orthogonal by Löwdin's method, and our own script averages over energy, so counts and shares are approximate.", "A shell's centre is the mean energy of the middle 80% of its filled states, over all its element's atoms, and its marks are the means around their 10% and 90% points. Its count includes its share of the bonds, so a formally empty shell has one too.", "What a shell has below the lowest energy that is counted, as in the 2s bands of N, O and F, is left out, so its count can be short.", "Energies are from the valence-band top, and states are counted down to −12 eV. A shell may have gaps between its marks, so its centre is a mean and needn't be a level. Weight in a distant band can pull a mark far out, and the centre too.", "The shares of the highest filled and the lowest empty state are means over any states that are degenerate with them. Those within 0.3 eV can differ, since a flatter band nearby can outweigh that state.", "The rest of the states lies in shells that aren't named, such as most elements' outer s, or in no orbital, as between the atoms.", "The remaining notes are on the crystal's structure and ground state.", "In a crystal of molecules, the gap in r²SCAN+rVV10 was typically 35 to 45% narrower than by G₀W₀ in our tests."], "values": {"filled_shells": {"C 2p": {"electrons_per_atom": 2.8, "centre_eV": -5.0, "lower_mark_eV": -9.2, "upper_mark_eV": -1.4}, "H 1s": {"electrons_per_atom": 0.7, "centre_eV": -5.52, "lower_mark_eV": -9.8, "upper_mark_eV": -3.2}, "O 2p": {"electrons_per_atom": 4.6, "centre_eV": -3.51, "lower_mark_eV": -6.8, "upper_mark_eV": -0.4}, "S 3p": {"electrons_per_atom": 3.8, "centre_eV": -2.64, "lower_mark_eV": -6.5, "upper_mark_eV": -0.2}}, "shares_within_0.3_eV_of_the_valence_band_top_percent": {"S 3p": 44, "C 2p": 29, "O 2p": 22, "H 1s": 3, "the rest": 2}, "shares_within_0.3_eV_of_the_conduction_band_bottom_percent": {"C 2p": 68, "O 2p": 18, "S 3p": 6, "H 1s": 2, "the rest": 6}, "shares_of_the_highest_filled_state_percent": {"S 3p": 58, "C 2p": 27, "O 2p": 10, "H 1s": 4, "the rest": 2}, "shares_of_the_lowest_empty_state_percent": {"C 2p": 63, "O 2p": 16, "S 3p": 11, "H 1s": 3, "the rest": 7}}, "structure": {"cell": {"a": 7.736, "b": 8.776, "c": 9.641, "alpha": 77.93, "beta": 70.46, "gamma": 84.05}, "sites": [["C", "2i", 0.0003, 0.303, 0.1064], ["C", "2i", 0.0613, 0.198, 0.0088], ["C", "2i", 0.097, 0.3155, 0.2015], ["C", "2i", 0.1406, 0.0984, 0.6061], ["C", "2i", 0.178, 0.2698, 0.5668], ["C", "2i", 0.2187, 0.104, 0.0065], ["C", "2i", 0.2547, 0.2215, 0.2002], ["C", "2i", 0.2904, 0.3343, 0.4148], ["C", "2i", 0.314, 0.1153, 0.1024], ["C", "2i", 0.32, 0.6808, 0.1137], ["C", "2i", 0.3381, 0.4872, 0.3714], ["C", "2i", 0.3597, 0.228, 0.3022], ["C", "2i", 0.4013, 0.7888, 0.3926], ["H", "2i", -0.011, 0.1899, 0.9322], ["H", "2i", 0.0197, 0.0756, 0.7051], ["H", "2i", 0.0492, 0.3978, 0.2769], ["H", "2i", 0.1221, 0.6237, 0.8915], ["H", "2i", 0.1213, 0.0566, 0.5134], ["H", "2i", 0.186, 0.6299, 0.151], ["H", "2i", 0.2579, 0.0314, 0.6307], ["H", "2i", 0.2655, 0.0228, 0.9294], ["H", "2i", 0.3084, 0.7911, 0.1513], ["H", "2i", 0.3773, 0.6994, -0.008], ["H", "2i", 0.3213, 0.8721, 0.3356], ["H", "2i", 0.4363, 0.0436, 0.1038], ["H", "2i", 0.426, 0.8396, 0.478], ["H", "2i", 0.4685, 0.2412, 0.6873], ["O", "2i", 0.114, 0.3541, 0.6608], ["O", "2i", 0.4945, 0.1414, 0.303], ["S", "2i", 0.2743, 0.6169, 0.495], ["S", "2i", 0.4771, 0.544, 0.1831]], "relaxed_in": "r²SCAN+rVV10", "starting_structure": "a measured one from the Crystallography Open Database"}, "ground_state": {"method": "r²SCAN+rVV10", "program": "our DFT code", "energy_above_hull_meV_per_atom": 188, "magnetic_order": "none"}, "notes_on_the_results": {"notes": ["The remaining notes are on the crystal's structure and ground state.", "Its volume ends 5% smaller than in the measured structure from which it began. The calculation leaves out thermal and zero-point expansion."]}, "run_times": {"this_property": ["Our DFT code, r²SCAN+rVV10 single point with density of states (62 atoms, 36 k-points, 392-point k-mesh for the density of states): 97 s on 16 vCPUs (AMD EPYC)."]}}